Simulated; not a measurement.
{"material": "InBi on 3C-SiC(001)", "family": "contacts to silicon carbide", "design": {"semiconductor": "3C-SiC", "face": "(001)", "contact": "InBi"}, "name": "InBi on 3C-SiC(001)", "semiconductor": "3C-SiC", "semiconductor_face": "(001)", "contact": "InBi", "contact_structure": "relaxed from COD 9008957", "contact_space_group": "P4/nmm", "spin": "none, so any magnetic order is left out", "terminating_element": null, "segregated_element": null, "method": "Periodic cells of alternating semiconductor and contact, each with two interfaces and its own orientation of the contact, which takes the strain. The learned potential PET-MAD chose each cell's endings and arrangement. Our DFT code then relaxed all but the semiconductor's middle in r²SCAN (PAW, 480 eV). A barrier joins r²SCAN's Fermi level to the bulk's HSE06 band edges through the electrostatic potential in that middle, with spin–orbit coupling in the valence edge. It and the interface energy are means of the cell's two interfaces. The interface energy is against the bulk semiconductor and the strained contact, whose strain energy is the learned potential's, at the chemical potentials given, which are in the middle of any range that is left free, and against the pure element for any added atoms. That with no reservoir has each cell at the potentials that favour it least, of those that the two crystals allow. A relaxation has settled once its forces are under 0.12 eV/Å and the next step promises under 0.03 eV, or once they are under 0.35 eV/Å and two steps have gained under 0.03 eV.", "check_against_measurements": {"summary": "This method failed its comparison with measurements on such contacts. Against 8 published barriers of cleanly laid or reacted contacts on bare 6H-SiC, it was 0.39 eV off (root mean square), and 0.18 eV too high on average. Seven more, on oxygen-covered 3C-SiC, were 0.71 eV too low. Over all 15, the difference between two contacts was 0.51 eV off, which is worse than the 0.41 eV of predicting none, and had the right sign in only 12 of 23 pairs that differ by 0.2 eV or more. Most compounds, and interface energies, are unchecked. The calculated gaps are 0.11 to 0.14 eV under the measured ones in Hara's thesis (Kyoto University). So these values are this method's, and aren't known to be a real contact's.", "properties": {}}, "notes": ["with one cell, the barrier is that of the arrangement found, and another search could give a different one", "every interface is clean and at 0 K; the search lets the outer 3 to 4 Å of each crystal mix, which for a reactive metal can take up most or all of the contact, as that may be only 11 Å thick", "the search is short and can miss the lowest arrangement, and the barriers have no image lowering or band bending", "the k-mesh is shifted to leave out the zone's centre, so states at a band's very edge aren't sampled; a negative barrier means that the Fermi level lies in the band, and its size is rough", "VASP supplied the band edges' small steps from the k-mesh to the true extrema, and the spin–orbit shift"], "electron_barrier_eV": 0.71, "hole_barrier_eV": 1.51, "hse06_band_gap_eV": 2.22, "interface_energy_J_per_m2": 1.51, "interface_energy_with_no_reservoir_J_per_m2": 1.84, "values_are": "means over the cells", "cells_without_a_result": 0, "barrier_standard_error_eV": 0.27, "barrier_standard_error_is": "from the 0.27 eV by which such a contact's cells usually scatter", "chemical_potentials_against_the_elements_eV": {"Si": -0.36, "C": -0.36, "In": -0.03, "Bi": -0.03}, "cells": [{"contact_face": "(001)", "contact_strains_percent": [0.1, 0.1], "area_angstrom2": 47.4, "formula": "C45Bi14In8Si50", "electron_barrier_eV": 0.71, "hole_barrier_eV": 1.51, "interface_energy_J_per_m2": 1.51, "k_mesh": [4, 4, 1], "largest_force_eV_per_angstrom": 0.106, "relaxation_settled": true, "thickest_mixed_layer_angstrom": 0.0, "contact_atoms": 22, "contact_atoms_over_3.6_angstrom_from_the_semiconductors": 16, "structure_from_the_learned_potential": {"lattice_angstrom": [[3.079, 6.157, 0.0], [-6.157, 3.079, 0.0], [1.522, 1.568, 38.589]], "species": ["Bi", "Bi", "Bi", "Bi", "Bi", "Si", "Si", "Si", "Si", "Si", "C", "C", "C", "C", "C", "Si", "Si", "Si", "Si", "Si", "C", "C", "C", "C", "C", "Si", "Si", "Si", "Si", "Si", "C", "C", "C", "C", "C", "Si", "Si", "Si", "Si", "Si", "C", "C", "C", "C", "C", "Si", "Si", "Si", "Si", "Si", "C", "C", "C", "C", "C", "Si", "Si", "Si", "Si", "Si", "C", "C", "C", "C", "C", "Si", "Si", "Si", "Si", "Si", "C", "C", "C", "C", "C", "Si", "Si", "Si", "Si", "Si", "C", "C", "C", "C", "C", "Si", "Si", "Si", "Si", "Si", "C", "C", "C", "C", "C", "Si", "Si", "Si", "Si", "Si", "Bi", "Bi", "Bi", "Bi", "Bi", "In", "In", "In", "In", "Bi", "Bi", "Bi", "Bi", "In", "In", "In", "In"], "cartesian_positions_angstrom": [[0.766, 6.963, -15.367], [-3.835, 5.317, -15.364], [-2.724, 7.585, -12.448], [-0.357, 4.744, -12.444], [-0.007, 1.546, -12.363], [1.539, 4.624, -10.44], [-4.328, 4.627, -10.313], [-1.833, 1.539, -10.313], [-1.182, 7.699, -10.292], [-1.899, 4.623, -10.291], [1.541, 3.11, -9.29], [1.534, 6.135, -9.289], [-4.592, 3.086, -9.245], [-1.567, 3.08, -9.245], [-1.54, 6.162, -9.238], [-6.152, 3.083, -8.206], [-0.006, 3.082, -8.205], [0.0, 6.122, -8.164], [-3.081, 6.202, -8.164], [-3.079, 3.083, -8.121], [-0.001, 1.543, -7.11], [0.003, 4.6, -7.08], [-3.082, 7.723, -7.08], [-3.082, 4.644, -7.076], [0.002, 7.679, -7.076], [-1.533, 1.537, -5.994], [-4.625, 4.626, -5.994], [1.54, 4.62, -5.986], [-1.54, 7.699, -5.986], [-1.539, 4.62, -5.987], [-4.618, 3.085, -4.904], [1.538, 3.081, -4.9], [1.54, 6.159, -4.901], [-1.54, 3.077, -4.904], [-1.54, 6.159, -4.9], [0.0, 6.157, -3.81], [-3.079, 3.079, -3.81], [-3.079, 6.157, -3.81], [0.0, 0.0, -3.81], [0.0, 3.079, -3.81], [-3.079, 1.539, -2.721], [-3.079, 4.618, -2.721], [-3.079, 7.696, -2.721], [0.0, 1.539, -2.721], [0.0, 4.618, -2.721], [1.539, 4.618, -1.633], [-1.539, 1.539, -1.633], [-1.539, 4.618, -1.633], [-1.539, 7.696, -1.633], [-4.618, 4.618, -1.633], [1.539, 6.157, -0.544], [-1.539, 3.079, -0.544], [-1.539, 6.157, -0.544], [-4.618, 3.079, -0.544], [1.539, 3.079, -0.544], [-3.079, 6.157, 0.544], [0.0, 0.0, 0.544], [0.0, 3.079, 0.544], [0.0, 6.157, 0.544], [-3.079, 3.079, 0.544], [-3.079, 7.696, 1.633], [0.0, 1.539, 1.633], [0.0, 4.618, 1.633], [-3.079, 1.539, 1.633], [-3.079, 4.618, 1.633], [-1.539, 4.618, 2.721], [-1.539, 7.696, 2.721], [-4.618, 4.618, 2.721], [1.539, 4.618, 2.721], [-1.539, 1.539, 2.721], [-1.539, 6.157, 3.81], [-4.618, 3.079, 3.81], [1.539, 3.079, 3.81], [1.539, 6.157, 3.81], [-1.539, 3.079, 3.81], [0.001, 3.076, 4.896], [0.004, 6.161, 4.902], [-3.082, 3.069, 4.902], [-3.079, 6.156, 4.896], [0.0, -0.003, 4.895], [-3.1, 4.612, 5.984], [0.022, 4.618, 5.985], [-0.023, 1.534, 5.988], [-3.055, 7.696, 5.988], [-3.079, 1.536, 6.016], [-1.539, 4.613, 7.031], [1.581, 4.615, 7.072], [-4.658, 4.611, 7.072], [-1.538, 7.686, 7.114], [-1.54, 1.541, 7.113], [1.539, 3.073, 8.145], [-1.543, 3.1, 8.154], [-1.536, 6.126, 8.154], [-4.644, 3.078, 8.198], [1.567, 6.15, 8.197], [-3.08, 5.793, 9.2], [0.003, 3.432, 9.2], [0.005, 5.859, 9.219], [-3.083, 3.366, 9.222], [0.0, -0.004, 9.347], [-0.002, 7.69, 11.265], [-3.202, 7.341, 11.35], [0.121, 1.884, 11.348], [0.724, 5.382, 14.285], [-3.793, 3.859, 14.284], [0.003, 0.013, 16.014], [-1.537, 4.631, 16.183], [1.538, 3.079, 16.087], [-3.081, 1.541, 16.127], [-2.35, 6.995, 17.988], [-0.745, 2.267, 17.989], [0.823, 5.411, 19.518], [-3.904, 3.807, 19.519], [-0.008, 0.009, 21.486], [-1.547, 4.629, 21.317], [1.534, 3.078, 21.378], [-3.085, 1.538, 21.418]]}, "structure_relaxed_in_r2scan": {"lattice_angstrom": [[3.079, 6.157, 0.0], [-6.157, 3.079, 0.0], [1.505, 1.585, 38.649]], "species": ["Bi", "Bi", "Bi", "Bi", "Bi", "Si", "Si", "Si", "Si", "Si", "C", "C", "C", "C", "C", "Si", "Si", "Si", "Si", "Si", "C", "C", "C", "C", "C", "Si", "Si", "Si", "Si", "Si", "C", "C", "C", "C", "C", "Si", "Si", "Si", "Si", "Si", "C", "C", "C", "C", "C", "Si", "Si", "Si", "Si", "Si", "C", "C", "C", "C", "C", "Si", "Si", "Si", "Si", "Si", "C", "C", "C", "C", "C", "Si", "Si", "Si", "Si", "Si", "C", "C", "C", "C", "C", "Si", "Si", "Si", "Si", "Si", "C", "C", "C", "C", "C", "Si", "Si", "Si", "Si", "Si", "C", "C", "C", "C", "C", "Si", "Si", "Si", "Si", "Si", "Bi", "Bi", "Bi", "Bi", "Bi", "In", "In", "In", "In", "Bi", "Bi", "Bi", "Bi", "In", "In", "In", "In"], "cartesian_positions_angstrom": [[0.759, 6.97, -15.399], [-3.846, 5.331, -15.396], [-2.648, 7.603, -12.436], [-0.43, 4.714, -12.434], [-0.002, 1.539, -12.359], [1.541, 4.619, -10.44], [-4.332, 4.617, -10.296], [-1.826, 1.542, -10.296], [-1.168, 7.705, -10.277], [-1.913, 4.61, -10.277], [1.535, 3.112, -9.284], [1.543, 6.125, -9.286], [-4.593, 3.078, -9.224], [-1.566, 3.08, -9.223], [-1.538, 6.156, -9.239], [-6.152, 3.076, -8.197], [-0.006, 3.083, -8.197], [0.002, 6.11, -8.162], [-3.079, 6.205, -8.164], [-3.08, 3.079, -8.109], [0.0, 1.54, -7.101], [0.002, 4.596, -7.07], [-3.083, 7.718, -7.072], [-3.08, 4.644, -7.071], [0.001, 7.672, -7.071], [-1.535, 1.534, -5.993], [-4.622, 4.623, -5.992], [1.539, 4.618, -5.984], [-1.542, 7.696, -5.987], [-1.538, 4.619, -5.984], [-4.617, 3.08, -4.901], [1.538, 3.079, -4.896], [1.541, 6.157, -4.896], [-1.541, 3.076, -4.9], [-1.539, 6.158, -4.896], [0.0, 6.157, -3.81], [-3.079, 3.079, -3.81], [-3.079, 6.157, -3.81], [0.0, 0.0, -3.81], [0.0, 3.079, -3.81], [-3.079, 1.539, -2.721], [-3.079, 4.618, -2.721], [-3.079, 7.696, -2.721], [0.0, 1.539, -2.721], [0.0, 4.618, -2.721], [1.539, 4.618, -1.633], [-1.539, 1.539, -1.633], [-1.539, 4.618, -1.633], [-1.539, 7.696, -1.633], [-4.618, 4.618, -1.633], [1.539, 6.157, -0.544], [-1.539, 3.079, -0.544], [-1.539, 6.157, -0.544], [-4.618, 3.079, -0.544], [1.539, 3.079, -0.544], [-3.079, 6.157, 0.544], [0.0, 0.0, 0.544], [0.0, 3.079, 0.544], [0.0, 6.157, 0.544], [-3.079, 3.079, 0.544], [-3.079, 7.696, 1.633], [0.0, 1.539, 1.633], [0.0, 4.618, 1.633], [-3.079, 1.539, 1.633], [-3.079, 4.618, 1.633], [-1.539, 4.618, 2.721], [-1.539, 7.696, 2.721], [-4.618, 4.618, 2.721], [1.539, 4.618, 2.721], [-1.539, 1.539, 2.721], [-1.539, 6.157, 3.81], [-4.618, 3.079, 3.81], [1.539, 3.079, 3.81], [1.539, 6.157, 3.81], [-1.539, 3.079, 3.81], [0.004, 3.08, 4.897], [0.005, 6.164, 4.903], [-3.084, 3.074, 4.903], [-3.082, 6.158, 4.897], [0.0, 0.0, 4.896], [-3.101, 4.615, 5.982], [0.024, 4.623, 5.982], [-0.022, 1.537, 5.979], [-3.056, 7.7, 5.98], [-3.078, 1.54, 6.011], [-1.539, 4.618, 7.022], [1.587, 4.619, 7.074], [-4.664, 4.616, 7.073], [-1.542, 7.689, 7.107], [-1.535, 1.548, 7.106], [1.539, 3.078, 8.147], [-1.535, 3.105, 8.135], [-1.543, 6.132, 8.136], [-4.65, 3.072, 8.193], [1.571, 6.164, 8.192], [-3.073, 5.784, 9.189], [-0.005, 3.452, 9.189], [-0.002, 5.87, 9.206], [-3.076, 3.366, 9.205], [-0.0, -0.001, 9.346], [0.001, 7.696, 11.268], [-3.17, 7.268, 11.342], [0.095, 1.966, 11.34], [0.747, 5.373, 14.28], [-3.777, 3.85, 14.284], [0.011, 0.016, 16.037], [-1.527, 4.636, 16.148], [1.539, 3.07, 16.075], [-3.078, 1.53, 16.103], [-2.344, 6.964, 18.024], [-0.768, 2.305, 18.026], [0.794, 5.394, 19.502], [-3.865, 3.818, 19.502], [-0.018, 0.034, 21.491], [-1.556, 4.654, 21.376], [1.521, 3.076, 21.426], [-3.098, 1.538, 21.457]]}}], "notes_on_the_results": {"notes": ["the search could add or remove atoms at the chemical potentials given, as if from a reservoir, and the interface energy includes what that gained; had the two crystals been their only source, with pure elements left over, the same cells would give 1.84 J/m², or less if those elements reacted in turn"]}, "run_times": ["structure search with the learned potential PET-MAD (117 atoms): 580 s on 16 vCPUs (AMD EPYC).", "r²SCAN relaxation in our DFT code (117 atoms): 67 s on 16 vCPUs (Intel Xeon).", "r²SCAN single point in our DFT code (117 atoms): 252 s on 16 vCPUs (Intel Xeon)."]}